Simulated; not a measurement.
{"material": "monolayer ZrSe₃ on TiN(100)", "family": "contacts to monolayer semiconductors", "design": {"channel": "ZrSe3", "contact": "TiN", "face": null}, "system": "monolayer ZrSe₃ on TiN(100)", "channel": "ZrSe₃", "contact": "TiN", "contact_structure": "rock salt", "contact_face": "(100)", "method": "One unstrained sheet on a slab of the contact, relaxed in r²SCAN+rVV10 by our DFT code, with 0.1 eV of Gaussian smearing, from a structure that the learned potential PET-MAD had chosen and relaxed. The free sheet's HSE06 band edges, with spin–orbit shifts from r²SCAN in VASP, are placed by the electrostatic potential at the sheet's innermost atoms. The values are the cells' weighted mean.", "check_against_measurements": {"summary": "Against published spectra of 18 monolayers on clean conductors (such as those of Bruix et al.), hole barriers were 0.20 eV off (root mean square, and 0.64 at worst), and the change from one channel to another 0.13 eV off, while three monolayer transistors' electron barriers (Xing et al. and Liu et al.) were 0.16 to 0.63 eV under the calculated ones. The change from one contact to another is much less sure: in those spectra it was 0.23 eV off, no better than predicting no change (0.20), and in devices, mostly of thicker flakes that were calculated as one sheet, it was 0.34 eV off against 0.42, a gain that rests on one laboratory's series, with only 5 of 14 large calculated changes measured at half their size or more. One more measured contact gave no result, as its relaxation didn't settle. A later comparison, with one spectrum each of MoSSe, WSSe, PtTe₂, phosphorene, arsenene and PbI₂ (such as that of Sakano et al.), was worse: their hole barriers were 0.38 eV off (0.73 for phosphorene), and a change of channel 0.41 eV, against 0.73 for predicting none. Beyond those, only the dichalcogenides of Mo and W, PtSe₂, InSe and GaSe were compared. The other properties, the metallic compounds and most of the other contacts weren't.", "properties": {"electron barrier": {"bar": "missed, with an error of 0.23 eV in a change of contact in spectra, against 0.20 for predicting no change, though it met the bar in devices and, over all the spectra, for a change of channel", "least_change_taken_as_resolved": "0.45 eV"}, "hole barrier": {"bar": "missed, with an error of 0.23 eV in a change of contact in spectra, against 0.20 for predicting no change, though it met the bar in devices and, over all the spectra, for a change of channel", "least_change_taken_as_resolved": "0.45 eV"}}, "failed": {"a barrier's change between two contacts, against spectra": "an error in a change of 0.23 eV, against a bar of 0.40 and 0.20 for predicting no change, though it beat that against devices"}}, "limits": "This is an ideal, clean and static contact to an undoped sheet, unlike a metal that is evaporated straight onto one. The free sheet's edges are moved rigidly, which leaves out the contact's screening of the gap and the mixing of their states. Barriers read from transistors can be far lower. Only pure Fe, Co and Ni have spin, and no charge density wave is looked for, though a contact's free top layer can relax into one. The sheet can shift one thin slab's work function by up to about 0.3 eV.", "caution": "Some of these results are doubtful; see the notes after them.", "definitions": "The electron barrier is the sheet's conduction edge less the Fermi level, and the hole barrier the Fermi level less its valence edge. The spacing is between the two facing planes of atoms. The work of separation parts the two without letting either relax.", "free_sheet": {"structure": "ZrSe₃ type", "lattice_A": [3.761, 5.448], "ionisation_energy_eV": 5.752, "electron_affinity_eV": 4.528}, "values": {"electron_barrier_eV": 0.332, "hole_barrier_eV": 0.892, "work_function_of_slab_underside_eV": 2.865, "vacuum_level_change_on_adding_sheet_eV": 2.091, "rigid_work_of_separation_J_per_m2": 1.419, "spacing_between_outer_planes_A": 2.834}, "cells": [{"contact_thickness": "5 planes", "contact_strains": [0.0387, -0.0175], "area_A2": 81.97, "weight": 0.5, "values": {"electron_barrier_eV": 0.337, "hole_barrier_eV": 0.886, "work_function_of_slab_underside_eV": 2.856, "vacuum_level_change_on_adding_sheet_eV": 2.098, "rigid_work_of_separation_J_per_m2": 1.383, "spacing_between_outer_planes_A": 2.846}, "largest_force_eV_per_A": 0.022, "structure_from_learned_potential": {"cell_A": [[7.522, 5.448, 0.0], [-7.522, 5.448, 0.0], [0.0, 0.0, 31.544]], "symbols": ["Zr", "Zr", "Se", "Se", "Se", "Se", "Se", "Se", "Zr", "Zr", "Se", "Se", "Se", "Se", "Se", "Se", "Zr", "Zr", "Se", "Se", "Se", "Se", "Se", "Se", "Zr", "Zr", "Se", "Se", "Se", "Se", "Se", "Se", "Ti", "Ti", "Ti", "Ti", "Ti", "Ti", "Ti", "Ti", "Ti", "N", "N", "N", "N", "N", "N", "N", "N", "N", "Ti", "Ti", "Ti", "Ti", "Ti", "Ti", "Ti", "Ti", "Ti", "N", "N", "N", "N", "N", "N", "N", "N", "N", "Ti", "Ti", "Ti", "Ti", "Ti", "Ti", "Ti", "Ti", "Ti", "N", "N", "N", "N", "N", "N", "N", "N", "N", "Ti", "Ti", "Ti", "Ti", "Ti", "Ti", "Ti", "Ti", "Ti", "N", "N", "N", "N", "N", "N", "N", "N", "N", "Ti", "Ti", "Ti", "Ti", "Ti", "Ti", "Ti", "Ti", "Ti", "N", "N", "N", "N", "N", "N", "N", "N", "N"], "positions_A": [[-4.143, 13.067, 22.893], [-2.257, 15.806, 19.836], [-4.296, 14.431, 18.254], [-2.259, 14.235, 24.518], [-4.011, 17.157, 18.244], [-2.277, 17.317, 24.515], [-4.146, 15.791, 21.819], [-2.267, 18.513, 20.935], [-0.386, 7.613, 22.91], [1.48, 10.345, 19.844], [-0.495, 8.976, 18.391], [1.502, 8.785, 24.544], [-0.351, 11.64, 18.244], [1.49, 11.87, 24.492], [-0.372, 10.344, 21.86], [1.498, 13.066, 20.88], [-0.385, 13.062, 22.864], [1.504, 15.8, 19.9], [-0.443, 14.504, 18.227], [1.483, 14.222, 24.519], [-0.263, 17.186, 18.38], [1.501, 17.33, 24.524], [-0.402, 15.791, 21.851], [1.494, 18.527, 20.943], [3.371, 13.056, 22.886], [5.243, 15.8, 19.911], [3.362, 14.496, 18.323], [5.246, 14.221, 24.543], [3.393, 17.116, 18.359], [5.27, 17.331, 24.5], [3.371, 15.79, 21.89], [5.252, 18.53, 20.888], [-4.993, 3.616, 15.464], [-3.363, 6.072, 15.465], [-1.653, 8.484, 15.421], [-2.512, 1.808, 15.395], [-0.82, 4.206, 15.475], [0.816, 6.649, 15.429], [-0.014, 0.029, 15.478], [1.676, 2.426, 15.394], [3.346, 4.84, 15.501], [5.425, 5.146, 15.49], [-0.418, 2.121, 15.443], [1.268, 4.543, 15.488], [0.448, 8.764, 15.464], [-5.46, 5.757, 15.472], [-3.747, 8.155, 15.447], [2.91, 6.98, 15.451], [-2.894, 3.929, 15.469], [-1.284, 6.369, 15.465], [0.418, 8.778, 13.382], [-5.433, 5.751, 13.382], [-3.761, 8.172, 13.382], [2.925, 6.962, 13.382], [-2.925, 3.935, 13.382], [-1.254, 6.356, 13.382], [5.433, 5.146, 13.382], [-0.418, 2.119, 13.382], [1.254, 4.54, 13.382], [3.343, 4.843, 13.397], [5.015, 7.264, 13.397], [-0.836, 4.238, 13.397], [-1.672, 8.475, 13.397], [7.522, 5.448, 13.397], [1.672, 2.421, 13.397], [0.836, 6.659, 13.397], [2.507, 9.08, 13.397], [-3.343, 6.054, 13.397], [-1.672, 8.475, 11.268], [7.522, 5.448, 11.268], [1.672, 2.421, 11.268], [0.836, 6.659, 11.268], [2.507, 9.08, 11.268], [-3.343, 6.054, 11.268], [3.343, 4.843, 11.268], [5.015, 7.264, 11.268], [-0.836, 4.238, 11.268], [1.254, 4.54, 11.268], [2.925, 6.962, 11.268], [-2.925, 3.935, 11.268], [-3.761, 8.172, 11.268], [5.433, 5.146, 11.268], [-0.418, 2.119, 11.268], [-1.254, 6.356, 11.268], [0.418, 8.778, 11.268], [-5.433, 5.751, 11.268], [-3.761, 8.172, 9.166], [5.433, 5.146, 9.166], [-0.418, 2.119, 9.166], [-1.254, 6.356, 9.166], [0.418, 8.778, 9.166], [-5.433, 5.751, 9.166], [1.254, 4.54, 9.166], [2.925, 6.962, 9.166], [-2.925, 3.935, 9.166], [-0.836, 4.238, 9.152], [0.836, 6.659, 9.152], [-5.015, 3.632, 9.152], [1.672, 2.421, 9.152], [3.343, 4.843, 9.152], [-2.507, 1.816, 9.152], [-3.343, 6.054, 9.152], [-1.672, 8.475, 9.152], [0.0, 0.0, 9.152], [1.672, 2.421, 7.172], [3.343, 4.843, 7.172], [-2.507, 1.816, 7.172], [-3.343, 6.054, 7.172], [-1.672, 8.475, 7.172], [0.0, 0.0, 7.172], [-0.836, 4.238, 7.172], [0.836, 6.659, 7.172], [-5.015, 3.632, 7.172], [-2.925, 3.935, 7.0], [-1.254, 6.356, 7.0], [0.418, 8.778, 7.0], [-0.418, 2.119, 7.0], [1.254, 4.54, 7.0], [2.925, 6.962, 7.0], [-5.433, 5.751, 7.0], [-3.761, 8.172, 7.0], [5.433, 5.146, 7.0]]}, "structure_after_dft": {"cell_A": [[7.522, 5.448, 0.0], [-7.522, 5.448, 0.0], [0.0, 0.0, 31.544]], "symbols": ["Zr", "Zr", "Se", "Se", "Se", "Se", "Se", "Se", "Zr", "Zr", "Se", "Se", "Se", "Se", "Se", "Se", "Zr", "Zr", "Se", "Se", "Se", "Se", "Se", "Se", "Zr", "Zr", "Se", "Se", "Se", "Se", "Se", "Se", "Ti", "Ti", "Ti", "Ti", "Ti", "Ti", "Ti", "Ti", "Ti", "N", "N", "N", "N", "N", "N", "N", "N", "N", "Ti", "Ti", "Ti", "Ti", "Ti", "Ti", "Ti", "Ti", "Ti", "N", "N", "N", "N", "N", "N", "N", "N", "N", "Ti", "Ti", "Ti", "Ti", "Ti", "Ti", "Ti", "Ti", "Ti", "N", "N", "N", "N", "N", "N", "N", "N", "N", "Ti", "Ti", "Ti", "Ti", "Ti", "Ti", "Ti", "Ti", "Ti", "N", "N", "N", "N", "N", "N", "N", "N", "N", "Ti", "Ti", "Ti", "Ti", "Ti", "Ti", "Ti", "Ti", "Ti", "N", "N", "N", "N", "N", "N", "N", "N", "N"], "positions_A": [[-4.144, 13.074, 22.851], [-2.255, 15.8, 19.825], [-4.264, 14.448, 18.263], [-2.262, 14.253, 24.464], [-4.044, 17.128, 18.251], [-2.271, 17.329, 24.48], [-4.147, 15.79, 21.813], [-2.27, 18.506, 20.893], [-0.388, 7.617, 22.863], [1.477, 10.335, 19.833], [-0.497, 8.977, 18.369], [1.495, 8.802, 24.482], [-0.363, 11.619, 18.245], [1.489, 11.881, 24.463], [-0.375, 10.343, 21.852], [1.493, 13.06, 20.855], [-0.386, 13.067, 22.834], [1.511, 15.797, 19.887], [-0.422, 14.51, 18.239], [1.485, 14.242, 24.464], [-0.266, 17.161, 18.352], [1.503, 17.338, 24.48], [-0.399, 15.792, 21.843], [1.496, 18.522, 20.898], [3.369, 13.058, 22.848], [5.241, 15.79, 19.896], [3.355, 14.494, 18.328], [5.243, 14.242, 24.477], [3.405, 17.109, 18.354], [5.265, 17.34, 24.467], [3.372, 15.79, 21.882], [5.256, 18.524, 20.86], [-5.004, 3.619, 15.46], [-3.352, 6.075, 15.461], [-1.646, 8.507, 15.43], [-2.52, 1.794, 15.4], [-0.833, 4.193, 15.468], [0.811, 6.631, 15.437], [-0.004, 0.044, 15.47], [1.68, 2.438, 15.396], [3.344, 4.837, 15.486], [5.427, 5.146, 15.49], [-0.419, 2.12, 15.446], [1.261, 4.54, 15.487], [0.441, 8.767, 15.46], [-5.449, 5.754, 15.466], [-3.748, 8.158, 15.444], [2.91, 6.976, 15.447], [-2.907, 3.931, 15.464], [-1.278, 6.365, 15.46], [0.418, 8.778, 13.394], [-5.433, 5.751, 13.394], [-3.761, 8.172, 13.394], [2.925, 6.962, 13.394], [-2.925, 3.935, 13.394], [-1.254, 6.356, 13.394], [5.433, 5.146, 13.394], [-0.418, 2.119, 13.394], [1.254, 4.54, 13.394], [3.343, 4.843, 13.399], [5.015, 7.264, 13.399], [-0.836, 4.238, 13.399], [-1.672, 8.475, 13.399], [7.522, 5.448, 13.399], [1.672, 2.421, 13.399], [0.836, 6.659, 13.399], [2.507, 9.08, 13.399], [-3.343, 6.054, 13.399], [-1.672, 8.475, 11.274], [7.522, 5.448, 11.274], [1.672, 2.421, 11.274], [0.836, 6.659, 11.274], [2.507, 9.08, 11.274], [-3.343, 6.054, 11.274], [3.343, 4.843, 11.274], [5.015, 7.264, 11.274], [-0.836, 4.238, 11.274], [1.254, 4.54, 11.277], [2.925, 6.962, 11.277], [-2.925, 3.935, 11.277], [-3.761, 8.172, 11.277], [5.433, 5.146, 11.277], [-0.418, 2.119, 11.277], [-1.254, 6.356, 11.277], [0.418, 8.778, 11.277], [-5.433, 5.751, 11.277], [-3.761, 8.172, 9.172], [5.433, 5.146, 9.172], [-0.418, 2.119, 9.172], [-1.254, 6.356, 9.172], [0.418, 8.778, 9.172], [-5.433, 5.751, 9.172], [1.254, 4.54, 9.172], [2.925, 6.962, 9.172], [-2.925, 3.935, 9.172], [-0.836, 4.238, 9.165], [0.836, 6.659, 9.165], [-5.015, 3.632, 9.165], [1.672, 2.421, 9.165], [3.343, 4.843, 9.165], [-2.507, 1.816, 9.165], [-3.343, 6.054, 9.165], [-1.672, 8.475, 9.165], [0.0, 0.0, 9.165], [1.672, 2.421, 7.177], [3.343, 4.843, 7.177], [-2.507, 1.816, 7.177], [-3.343, 6.054, 7.177], [-1.672, 8.475, 7.177], [0.0, 0.0, 7.177], [-0.836, 4.238, 7.177], [0.836, 6.659, 7.177], [-5.015, 3.632, 7.177], [-2.925, 3.935, 7.018], [-1.254, 6.356, 7.018], [0.418, 8.778, 7.018], [-0.418, 2.119, 7.018], [1.254, 4.54, 7.018], [2.925, 6.962, 7.018], [-5.433, 5.751, 7.018], [-3.761, 8.172, 7.018], [5.433, 5.146, 7.018]]}}, {"contact_thickness": "6 planes", "contact_strains": [0.0387, -0.0175], "area_A2": 81.97, "weight": 0.5, "values": {"electron_barrier_eV": 0.327, "hole_barrier_eV": 0.897, "work_function_of_slab_underside_eV": 2.874, "vacuum_level_change_on_adding_sheet_eV": 2.084, "rigid_work_of_separation_J_per_m2": 1.455, "spacing_between_outer_planes_A": 2.821}, "largest_force_eV_per_A": 0.013, "structure_from_learned_potential": {"cell_A": [[7.522, 5.448, 0.0], [-7.522, 5.448, 0.0], [0.0, 0.0, 33.667]], "symbols": ["Zr", "Zr", "Se", "Se", "Se", "Se", "Se", "Se", "Zr", "Zr", "Se", "Se", "Se", "Se", "Se", "Se", "Zr", "Zr", "Se", "Se", "Se", "Se", "Se", "Se", "Zr", "Zr", "Se", "Se", "Se", "Se", "Se", "Se", "Ti", "Ti", "Ti", "Ti", "Ti", "Ti", "Ti", "Ti", "Ti", "N", "N", "N", "N", "N", "N", "N", "N", "N", "Ti", "Ti", "Ti", "Ti", "Ti", "Ti", "Ti", "Ti", "Ti", "N", "N", "N", "N", "N", "N", "N", "N", "N", "Ti", "Ti", "Ti", "Ti", "Ti", "Ti", "Ti", "Ti", "Ti", "N", "N", "N", "N", "N", "N", "N", "N", "N", "Ti", "Ti", "Ti", "Ti", "Ti", "Ti", "Ti", "Ti", "Ti", "N", "N", "N", "N", "N", "N", "N", "N", "N", "Ti", "Ti", "Ti", "Ti", "Ti", "Ti", "Ti", "Ti", "Ti", "N", "N", "N", "N", "N", "N", "N", "N", "N", "Ti", "Ti", "Ti", "Ti", "Ti", "Ti", "Ti", "Ti", "Ti", "N", "N", "N", "N", "N", "N", "N", "N", "N"], "positions_A": [[1.534, 10.405, 25.02], [3.406, 13.141, 22.006], [1.497, 11.816, 20.505], [3.417, 11.574, 26.666], [1.546, 14.437, 20.425], [3.428, 14.674, 26.613], [1.55, 13.14, 24.009], [3.42, 15.87, 22.997], [5.298, 4.958, 24.989], [7.185, 7.697, 22.045], [5.277, 6.421, 20.373], [7.166, 6.119, 26.65], [5.38, 9.061, 20.541], [7.194, 9.232, 26.634], [5.284, 7.688, 23.998], [7.181, 10.428, 23.044], [5.302, 10.412, 25.028], [7.175, 13.141, 21.942], [5.154, 11.753, 20.457], [7.191, 11.584, 26.653], [5.379, 14.457, 20.347], [7.169, 14.663, 26.621], [5.317, 13.135, 23.957], [7.183, 15.856, 23.019], [9.067, 10.415, 25.0], [10.954, 13.152, 21.983], [8.946, 11.804, 20.348], [10.942, 11.577, 26.637], [9.221, 14.527, 20.403], [10.936, 14.671, 26.643], [9.05, 13.14, 23.944], [10.939, 15.864, 23.071], [-5.037, 3.641, 17.574], [-3.318, 6.056, 17.558], [-1.688, 8.504, 17.586], [-2.495, 1.789, 17.597], [-0.848, 4.226, 17.526], [0.855, 6.635, 17.583], [0.009, 0.006, 17.515], [1.664, 2.433, 17.606], [3.342, 4.838, 17.508], [5.437, 5.14, 17.563], [-0.414, 2.121, 17.611], [1.245, 4.555, 17.565], [0.387, 8.786, 17.588], [-5.413, 5.733, 17.577], [-3.778, 8.173, 17.604], [2.952, 6.959, 17.595], [-2.949, 3.95, 17.586], [-1.22, 6.347, 17.585], [0.418, 8.778, 15.497], [-5.433, 5.751, 15.497], [-3.761, 8.172, 15.497], [2.925, 6.962, 15.497], [-2.925, 3.935, 15.497], [-1.254, 6.356, 15.497], [5.433, 5.146, 15.497], [-0.418, 2.119, 15.497], [1.254, 4.54, 15.497], [3.343, 4.843, 15.519], [5.015, 7.264, 15.519], [-0.836, 4.238, 15.519], [-1.672, 8.475, 15.519], [7.522, 5.448, 15.519], [1.672, 2.421, 15.519], [0.836, 6.659, 15.519], [2.507, 9.08, 15.519], [-3.343, 6.054, 15.519], [-1.672, 8.475, 13.412], [7.522, 5.448, 13.412], [1.672, 2.421, 13.412], [0.836, 6.659, 13.412], [2.507, 9.08, 13.412], [-3.343, 6.054, 13.412], [3.343, 4.843, 13.412], [5.015, 7.264, 13.412], [-0.836, 4.238, 13.412], [1.254, 4.54, 13.365], [2.925, 6.962, 13.365], [-2.925, 3.935, 13.365], [-3.761, 8.172, 13.365], [5.433, 5.146, 13.365], [-0.418, 2.119, 13.365], [-1.254, 6.356, 13.365], [0.418, 8.778, 13.365], [-5.433, 5.751, 13.365], [-3.761, 8.172, 11.25], [5.433, 5.146, 11.25], [-0.418, 2.119, 11.25], [-1.254, 6.356, 11.25], [0.418, 8.778, 11.25], [-5.433, 5.751, 11.25], [1.254, 4.54, 11.25], [2.925, 6.962, 11.25], [-2.925, 3.935, 11.25], [-0.836, 4.238, 11.288], [0.836, 6.659, 11.288], [-5.015, 3.632, 11.288], [1.672, 2.421, 11.288], [3.343, 4.843, 11.288], [-2.507, 1.816, 11.288], [-3.343, 6.054, 11.288], [-1.672, 8.475, 11.288], [0.0, 0.0, 11.288], [1.672, 2.421, 9.168], [3.343, 4.843, 9.168], [-2.507, 1.816, 9.168], [-3.343, 6.054, 9.168], [-1.672, 8.475, 9.168], [0.0, 0.0, 9.168], [-0.836, 4.238, 9.168], [0.836, 6.659, 9.168], [-5.015, 3.632, 9.168], [-2.925, 3.935, 9.15], [-1.254, 6.356, 9.15], [0.418, 8.778, 9.15], [-0.418, 2.119, 9.15], [1.254, 4.54, 9.15], [2.925, 6.962, 9.15], [-5.433, 5.751, 9.15], [-3.761, 8.172, 9.15], [5.433, 5.146, 9.15], [-0.418, 2.119, 7.173], [1.254, 4.54, 7.173], [2.925, 6.962, 7.173], [-5.433, 5.751, 7.173], [-3.761, 8.172, 7.173], [5.433, 5.146, 7.173], [-2.925, 3.935, 7.173], [-1.254, 6.356, 7.173], [0.418, 8.778, 7.173], [-5.015, 3.632, 7.0], [-3.343, 6.054, 7.0], [-1.672, 8.475, 7.0], [-2.507, 1.816, 7.0], [-0.836, 4.238, 7.0], [0.836, 6.659, 7.0], [0.0, 0.0, 7.0], [1.672, 2.421, 7.0], [3.343, 4.843, 7.0]]}, "structure_after_dft": {"cell_A": [[7.522, 5.448, 0.0], [-7.522, 5.448, 0.0], [0.0, 0.0, 33.667]], "symbols": ["Zr", "Zr", "Se", "Se", "Se", "Se", "Se", "Se", "Zr", "Zr", "Se", "Se", "Se", "Se", "Se", "Se", "Zr", "Zr", "Se", "Se", "Se", "Se", "Se", "Se", "Zr", "Zr", "Se", "Se", "Se", "Se", "Se", "Se", "Ti", "Ti", "Ti", "Ti", "Ti", "Ti", "Ti", "Ti", "Ti", "N", "N", "N", "N", "N", "N", "N", "N", "N", "Ti", "Ti", "Ti", "Ti", "Ti", "Ti", "Ti", "Ti", "Ti", "N", "N", "N", "N", "N", "N", "N", "N", "N", "Ti", "Ti", "Ti", "Ti", "Ti", "Ti", "Ti", "Ti", "Ti", "N", "N", "N", "N", "N", "N", "N", "N", "N", "Ti", "Ti", "Ti", "Ti", "Ti", "Ti", "Ti", "Ti", "Ti", "N", "N", "N", "N", "N", "N", "N", "N", "N", "Ti", "Ti", "Ti", "Ti", "Ti", "Ti", "Ti", "Ti", "Ti", "N", "N", "N", "N", "N", "N", "N", "N", "N", "Ti", "Ti", "Ti", "Ti", "Ti", "Ti", "Ti", "Ti", "Ti", "N", "N", "N", "N", "N", "N", "N", "N", "N"], "positions_A": [[1.536, 10.407, 24.937], [3.399, 13.133, 21.953], [1.49, 11.803, 20.455], [3.415, 11.595, 26.56], [1.549, 14.426, 20.382], [3.426, 14.682, 26.541], [1.547, 13.14, 23.958], [3.42, 15.865, 22.93], [5.299, 4.961, 24.916], [7.189, 7.691, 21.983], [5.287, 6.413, 20.343], [7.17, 6.142, 26.546], [5.394, 9.052, 20.466], [7.194, 9.238, 26.554], [5.289, 7.688, 23.943], [7.184, 10.424, 22.965], [5.304, 10.416, 24.943], [7.175, 13.134, 21.896], [5.165, 11.765, 20.406], [7.188, 11.604, 26.553], [5.359, 14.443, 20.318], [7.175, 14.672, 26.546], [5.312, 13.136, 23.908], [7.181, 15.852, 22.948], [9.066, 10.421, 24.924], [10.965, 13.147, 21.927], [8.967, 11.807, 20.321], [10.944, 11.599, 26.539], [9.199, 14.501, 20.361], [10.943, 14.678, 26.562], [9.056, 13.14, 23.893], [10.942, 15.859, 22.982], [-5.032, 3.638, 17.566], [-3.32, 6.071, 17.556], [-1.676, 8.52, 17.577], [-2.503, 1.776, 17.587], [-0.859, 4.208, 17.53], [0.843, 6.625, 17.574], [0.017, 0.025, 17.516], [1.668, 2.441, 17.602], [3.339, 4.836, 17.504], [5.437, 5.14, 17.545], [-0.415, 2.119, 17.595], [1.243, 4.554, 17.544], [0.394, 8.786, 17.564], [-5.412, 5.732, 17.553], [-3.773, 8.173, 17.584], [2.941, 6.958, 17.574], [-2.95, 3.952, 17.559], [-1.227, 6.345, 17.563], [0.418, 8.778, 15.495], [-5.433, 5.751, 15.495], [-3.761, 8.172, 15.495], [2.925, 6.962, 15.495], [-2.925, 3.935, 15.495], [-1.254, 6.356, 15.495], [5.433, 5.146, 15.495], [-0.418, 2.119, 15.495], [1.254, 4.54, 15.495], [3.343, 4.843, 15.53], [5.015, 7.264, 15.53], [-0.836, 4.238, 15.53], [-1.672, 8.475, 15.53], [7.522, 5.448, 15.53], [1.672, 2.421, 15.53], [0.836, 6.659, 15.53], [2.507, 9.08, 15.53], [-3.343, 6.054, 15.53], [-1.672, 8.475, 13.415], [7.522, 5.448, 13.415], [1.672, 2.421, 13.415], [0.836, 6.659, 13.415], [2.507, 9.08, 13.415], [-3.343, 6.054, 13.415], [3.343, 4.843, 13.415], [5.015, 7.264, 13.415], [-0.836, 4.238, 13.415], [1.254, 4.54, 13.377], [2.925, 6.962, 13.377], [-2.925, 3.935, 13.377], [-3.761, 8.172, 13.377], [5.433, 5.146, 13.377], [-0.418, 2.119, 13.377], [-1.254, 6.356, 13.377], [0.418, 8.778, 13.377], [-5.433, 5.751, 13.377], [-3.761, 8.172, 11.276], [5.433, 5.146, 11.276], [-0.418, 2.119, 11.276], [-1.254, 6.356, 11.276], [0.418, 8.778, 11.276], [-5.433, 5.751, 11.276], [1.254, 4.54, 11.276], [2.925, 6.962, 11.276], [-2.925, 3.935, 11.276], [-0.836, 4.238, 11.316], [0.836, 6.659, 11.316], [-5.015, 3.632, 11.316], [1.672, 2.421, 11.316], [3.343, 4.843, 11.316], [-2.507, 1.816, 11.316], [-3.343, 6.054, 11.316], [-1.672, 8.475, 11.316], [0.0, 0.0, 11.316], [1.672, 2.421, 9.211], [3.343, 4.843, 9.211], [-2.507, 1.816, 9.211], [-3.343, 6.054, 9.211], [-1.672, 8.475, 9.211], [0.0, 0.0, 9.211], [-0.836, 4.238, 9.211], [0.836, 6.659, 9.211], [-5.015, 3.632, 9.211], [-2.925, 3.935, 9.177], [-1.254, 6.356, 9.177], [0.418, 8.778, 9.177], [-0.418, 2.119, 9.177], [1.254, 4.54, 9.177], [2.925, 6.962, 9.177], [-5.433, 5.751, 9.177], [-3.761, 8.172, 9.177], [5.433, 5.146, 9.177], [-0.418, 2.119, 7.208], [1.254, 4.54, 7.208], [2.925, 6.962, 7.208], [-5.433, 5.751, 7.208], [-3.761, 8.172, 7.208], [5.433, 5.146, 7.208], [-2.925, 3.935, 7.208], [-1.254, 6.356, 7.208], [0.418, 8.778, 7.208], [-5.015, 3.632, 7.046], [-3.343, 6.054, 7.046], [-1.672, 8.475, 7.046], [-2.507, 1.816, 7.046], [-0.836, 4.238, 7.046], [0.836, 6.659, 7.046], [0.0, 0.0, 7.046], [1.672, 2.421, 7.046], [3.343, 4.843, 7.046]]}}], "notes_on_the_results": {"notes": ["in the slab's own method the sheet's conduction edge lies at +0.07 eV from the Fermi level, so with 0.1 eV of smearing electrons enter that band and hold the Fermi level there; the electron barrier uses HSE06's edge with its spin–orbit shift, which lies at +0.26 eV from that one", "a bond in the sheet has changed by over 10%, so the barriers only say where the free sheet's edges would lie"]}, "run_times": ["starting structure from the learned potential PET-MAD, 2 runs (122 to 140 atoms): 46 to 51 s each on 16 vCPUs (AMD EPYC, Intel Xeon).", "r²SCAN+rVV10 relaxation in our DFT code, 2 runs (122 to 140 atoms): 250 to 950 s each on 60 vCPUs (AMD EPYC).", "r²SCAN+rVV10 single point in our DFT code, 2 runs (122 to 140 atoms): 135 to 189 s each on 60 vCPUs (AMD EPYC, Intel Xeon).", "r²SCAN+rVV10 single points on the whole and its two parts in our DFT code, 2 runs (122 to 140 atoms): 205 to 251 s each on 60 vCPUs (AMD EPYC)."]}